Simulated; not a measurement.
{"material": "HfO2, as a (011) film at +3% biaxial strain", "series": ["HfO2, in a cell of 32 formula units, as a film at +3% strain: the film's plane changes", "Fluorite oxides, in a cell of 32 formula units, as a (011) film at +3% strain: the host changes", "HfO2, in a cell of 32 formula units, as a (011) film: the strain changes"], "method": "Plane-wave PAW DFT in our DFT code, with static nuclei, in a neutral periodic cell of 32 formula units, Hf32O64. Structures were searched with the learned potential PET-MAD, which also proposed the steps, and relaxed on r²SCAN+rVV10's forces at the k-point (¼, ¼, ¼). Values in r²SCAN, PBEsol and LDA are each relaxed again in that functional, on its own lattice, and HSE06's are single points on the r²SCAN+rVV10 structures. Energies, gaps and charges are taken on four k-points that include Γ, after a search for lower electronic states, which also tries spin in the main method, and in the others if the gap is narrow. A gap is between the last filled and the first empty level there, a defect's included. The smooth cutoff is centred at 570 eV, or 510 eV in HSE06. The film is a bulk cell with no surfaces, whose plane is held at this strain from the same composition's stress-free polar phase (positive is tensile). It can stretch and shear out of that plane. The polar phase's long axis is a, its polar and spacer layers alternate along b, and its polar axis is c. Space groups are those of the pure oxides. The starting state was tested for a plateau by relaxing its atoms further, towards 0.001 eV/Å, and then its cell if they moved, and any fall of over 0.5 meV per formula unit was kept. The reversed states and any minimum on a route weren't tested so. Coordinations are Hoppe's effective ones, with their weighted bond lengths. Uniform reversal is a climbing elastic band on which the rows of anions along c are held in step, as is the ions' net shift along a and b. The atoms are otherwise free. A barrier is its top over the starting state. That top wasn't tested for a second unstable direction, so a lower way may lie beside it. The polarisation is half the charge that a reversal moves along c, by Berry phases. Those phases, and the images' and the reversed state's energies, are at (¼, ¼, ¼). The steepest slope is the field along c at which the band's own path would run downhill throughout. Nothing is relaxed in a field, so it only estimates the intrinsic coercive field. Real films switch by nuclei and moving walls, at lower fields. The free path holds no atoms, and its barrier depends on the cell's size. It was searched with PET-MAD, on which its way between the saddles rests. The other methods have only the saddle that is highest in the main one.", "known_errors": ["The checks against measurements give mean differences, for r²SCAN+rVV10 unless another method is named. Our marks were set beforehand. A value's is in brackets, and changes between compositions or stresses have to be within 50% of their size, with 80% going the right way.", "The polarisation by the tetragonal route, against spontaneous ones inferred from Y-doped HfO2 films: 12% off on 3 values (mark 20%). This met our marks.", "That polarisation, against √3 times the remanent one of (111) HfO2 films with Ce, Y or Zr: 2.1 times as large on 5 values (mark 20%); the changes are 46% off; 2 of 2 go the right way. This missed our marks. A remanent value counts only the part of a film that is polar and switches.", "The steepest slope of a uniform reversal's energy against its polarisation, on the route where it's least, against the coercive fields along c of (111) HfO2 films with Ce, Y or Zr: 7.7 times as large on 5 values (mark 50%). This missed our marks. Films switch by nuclei and moving walls.", "Barriers have no measured values. Other dopants weren't checked, nor the effects of vacancies or strain.", "VASP's r²SCAN+rVV10 differs by 4% on 22 barriers (of 74 meV per formula unit on average).", "In undoped crystals, on 24 barriers (of 106 meV per formula unit on average), the differences from the RPA are 5% for r²SCAN+rVV10, 7% for r²SCAN, 5% for PBEsol, 9% for LDA and 12% for HSE06.", "The free path is searched twice, the second time harder, and the lower sound one is kept. ", "Our DFT code warns that the Berry phases' mesh is coarse, but 2×2×4 k-points changed 15 polarisations by 0.3% at most.", "Another quasi-random arrangement of the dopants changed 48 uniform barriers by 11% on average, and 37 meV per formula unit at most."], "starting_state": {"r²SCAN+rVV10": {"a_b_c_A": [5.388, 5.032, 5.077], "angles_deg": [92.9, 90.0, 90.0], "volume_per_cation_site_A3": 34.37, "by_element": {"Hf": {"coordination": 6.5, "bond_A": 2.141, "bader_charge_e": 2.73}, "O": {"coordination": 3.3, "bond_A": 2.142, "bader_charge_e": -1.37}}, "mean_anion_shifts_from_fluorite_A": {"tetragonal_along_a": 0.384, "polar_along_c": 0.249, "antipolar_along_c": 0.27}, "mean_stress_in_the_plane_GPa": 9.9}, "gap_eV": {"r²SCAN+rVV10": 4.97, "HSE06": 6.14}}, "uniform_reversal": {"by the tetragonal structure": {"motion": "The threefold oxygens go back through their fluorite sites, and the same layers end polar.", "barrier_meV_per_formula_unit": {"r²SCAN+rVV10": 61.4, "r²SCAN": 55.5, "PBEsol": 56.5, "LDA": 67.6, "HSE06": 57.6}, "polarisation_uC_per_cm2": {"r²SCAN+rVV10": 43.8, "r²SCAN": 40.3, "PBEsol": 44.7, "LDA": 49.1}, "steepest_slope_as_a_field_there_and_back_MV_per_cm": {"LDA": [14.1, 14.4]}, "reversed_state's_energy_meV_per_formula_unit": {"r²SCAN+rVV10": 0.0, "r²SCAN": 0.0, "PBEsol": 0.0, "LDA": 0.0}, "no_field": "In r²SCAN+rVV10, r²SCAN and PBEsol the band takes another way, or is too irregular for one.", "r²SCAN+rVV10": {"tetragonal_minimum": "a distorted one, in which only 0% of the Hf and Zr that could have eight bonds keep them", "polarisation_normal_to_the_film_uC_per_cm2": 30.0, "anions'_mean_travel_against_the_cations_A": 0.496, "effective_charge_of_an_anion_over_that_travel_e": -1.89, "images": {"charge_switched_uC_per_cm2": [0.0, 9.1, 20.1, 32.6, 46.1, 43.2, 43.8, 44.7, 46.6, 58.7, 69.0, 78.9, 87.6], "energy_meV_per_formula_unit": [0.0, 10.7, 34.7, 56.1, 60.8, 58.4, 54.8, 58.6, 61.3, 54.0, 33.0, 10.4, 0.0], "largest_force_left_eV_per_A": 0.03}}, "top": {"r²SCAN+rVV10": {"a_b_c_A": [5.388, 5.049, 5.074], "angles_deg": [92.8, 90.1, 90.1], "volume_per_cation_site_A3": 34.46, "by_element": {"Hf": {"coordination": 5.8, "bond_A": 2.105, "bader_charge_e": 2.73}, "O": {"coordination": 2.9, "bond_A": 2.107, "bader_charge_e": -1.37}}, "mean_anion_shifts_from_fluorite_A": {"tetragonal_along_a": 0.375, "polar_along_c": -0.016, "antipolar_along_c": -0.14}, "mean_stress_in_the_plane_GPa": 5.8}, "gap_eV": {"r²SCAN+rVV10": 5.15, "HSE06": 6.31}}}, "with the layers changing roles": {"motion": "The spacer layers turn polar as the polar ones turn into spacers. Halfway is the Pbcn structure, or the tetragonal one where the antipolar shift vanishes.", "barrier_meV_per_formula_unit": {"r²SCAN+rVV10": 53.6, "r²SCAN": 26.0, "PBEsol": 53.6, "HSE06": 24.2}, "HSE06_along_the_band": {"about": "The r²SCAN+rVV10 top is image 6, where the start is 0. HSE06 was run on each inner image whose r²SCAN+rVV10 energy over the start is positive and exceeds 80% of HSE06's at that top, and its highest counts as its top. Its own path wasn't relaxed.", "energy_by_image_meV_per_formula_unit": {"2": 11.2, "3": 19.7, "4": 23.2, "5": 24.1, "6": 24.2, "7": 24.1, "8": 23.1, "9": 19.7, "10": 11.3}}, "polarisation_uC_per_cm2": {"r²SCAN+rVV10": 43.8, "r²SCAN": 40.3, "PBEsol": 44.7, "LDA": 49.1}, "steepest_slope_as_a_field_there_and_back_MV_per_cm": {"r²SCAN+rVV10": [9.2, 9.2], "r²SCAN": [5.9, 5.9], "PBEsol": [9.1, 9.1]}, "reversed_state's_energy_meV_per_formula_unit": {"r²SCAN+rVV10": 0.0, "r²SCAN": 0.0, "PBEsol": 0.0, "LDA": 0.0}, "no_field": "In LDA the band takes another way, or is too irregular for one.", "antipolar_shift_near_halfway_A": {"r²SCAN+rVV10": 0.29, "r²SCAN": 0.33, "PBEsol": 0.28, "LDA": 0.29}, "r²SCAN+rVV10": {"polarisation_normal_to_the_film_uC_per_cm2": 30.0, "anions'_mean_travel_against_the_cations_A": 0.496, "effective_charge_of_an_anion_over_that_travel_e": -1.89, "images": {"charge_switched_uC_per_cm2": [0.0, 9.4, 18.8, 27.2, 34.2, 39.7, 44.1, 48.4, 53.9, 60.5, 68.8, 78.2, 87.6], "energy_meV_per_formula_unit": [0.0, 8.4, 26.0, 41.2, 49.7, 53.0, 53.7, 52.8, 49.4, 41.2, 26.1, 8.5, 0.0], "largest_force_left_eV_per_A": 0.03}}, "top": {"r²SCAN+rVV10": {"a_b_c_A": [5.388, 5.061, 5.16], "angles_deg": [91.6, 90.0, 90.0], "volume_per_cation_site_A3": 35.16, "by_element": {"Hf": {"coordination": 5.8, "bond_A": 2.085, "bader_charge_e": 2.74}, "O": {"coordination": 2.9, "bond_A": 2.085, "bader_charge_e": -1.37}}, "mean_anion_shifts_from_fluorite_A": {"tetragonal_along_a": 0.457, "polar_along_c": -0.001, "antipolar_along_c": 0.286}, "mean_stress_in_the_plane_GPa": 0.1}, "gap_eV": {"r²SCAN+rVV10": 5.58, "HSE06": 6.76}}}, "across the cation planes": {"motion": "The threefold oxygens go on through a plane of cations, by the Pbcm structure. That moves charge the opposite way to the other two routes.", "barrier_meV_per_formula_unit": {"r²SCAN+rVV10": 160.6, "r²SCAN": 178.8, "PBEsol": 160.8, "LDA": 155.2, "HSE06": 199.3}, "polarisation_uC_per_cm2": {"r²SCAN+rVV10": 74.6, "r²SCAN": 77.3, "PBEsol": 73.8, "LDA": 71.5}, "steepest_slope_as_a_field_there_and_back_MV_per_cm": {"r²SCAN+rVV10": [15.7, 15.7], "r²SCAN": [16.5, 16.5], "PBEsol": [15.9, 15.9], "LDA": [16.6, 16.6]}, "reversed_state's_energy_meV_per_formula_unit": {"r²SCAN+rVV10": 0.0, "r²SCAN": 0.0, "PBEsol": 0.0, "LDA": 0.0}, "r²SCAN+rVV10": {"polarisation_normal_to_the_film_uC_per_cm2": 51.1, "anions'_mean_travel_against_the_cations_A": 0.773, "effective_charge_of_an_anion_over_that_travel_e": -2.07, "images": {"charge_switched_uC_per_cm2": [0.0, 9.9, 22.3, 37.6, 55.3, 74.5, 93.8, 111.6, 126.9, 139.3, 149.1], "energy_meV_per_formula_unit": [0.0, 10.7, 45.6, 96.7, 142.4, 160.3, 142.1, 96.2, 45.1, 10.6, 0.0], "largest_force_left_eV_per_A": 0.05}}, "top": {"r²SCAN+rVV10": {"a_b_c_A": [5.388, 4.972, 4.967], "angles_deg": [95.0, 90.0, 90.0], "volume_per_cation_site_A3": 33.14, "by_element": {"Hf": {"coordination": 6.2, "bond_A": 2.132, "bader_charge_e": 2.72}, "O": {"coordination": 3.1, "bond_A": 2.12, "bader_charge_e": -1.36}}, "mean_anion_shifts_from_fluorite_A": {"tetragonal_along_a": 0.362, "polar_along_c": 0.621, "antipolar_along_c": 0.621}, "mean_stress_in_the_plane_GPa": 8.9}, "gap_eV": {"r²SCAN+rVV10": 4.89, "HSE06": 5.93}}}}, "easiest_uniform_route": {"r²SCAN+rVV10": "with the layers changing roles", "PBEsol": "with the layers changing roles", "HSE06": "with the layers changing roles"}, "lowest_free_path_found": {"search": "PET-MAD relaxed 14 paths, towards 3 reversed states. The one that was kept, by its r²SCAN+rVV10 top, began as the route across the cation planes, taken by single rows of oxygen. It has 8 high summits in PET-MAD, of which r²SCAN+rVV10 refined 2.", "barrier_meV_per_formula_unit": {"r²SCAN+rVV10": 22.9, "r²SCAN": 26.0, "PBEsol": 21.5, "LDA": 20.4}, "PET-MAD": {"deepest_well_on_the_way_under_both_polar_states_meV_per_formula_unit": 22}, "r²SCAN+rVV10": {"barrier_eV_per_cell": 0.73, "barrier_over_the_lowest_uniform_one": 0.43, "rows_of_oxygen_at_the_top": {"under a fifth of the way": 0, "on their way": 1, "over four fifths of the way": 7}}, "top": {"r²SCAN+rVV10": {"a_b_c_A": [5.388, 5.008, 5.067], "angles_deg": [93.3, 90.0, 90.0], "volume_per_cation_site_A3": 34.12, "by_element": {"Hf": {"coordination": 6.5, "bond_A": 2.14, "bader_charge_e": 2.73}, "O": {"coordination": 3.3, "bond_A": 2.139, "bader_charge_e": -1.37}}, "mean_anion_shifts_from_fluorite_A": {"tetragonal_along_a": 0.26, "polar_along_c": 0.946, "antipolar_along_c": 0.932}, "mean_stress_in_the_plane_GPa": 9.3}, "gap_eV": {"r²SCAN+rVV10": 4.88, "HSE06": 6.01}}}, "changes": {"from": "HfO2, as a (011) film at 0% biaxial strain", "the barrier to uniform reversal by the tetragonal structure, in meV per formula unit": {"r²SCAN+rVV10": -26.2, "r²SCAN": -30.5, "PBEsol": -25.6, "LDA": -14.8, "HSE06": -24.0, "methods_agree_on_the_sign": "yes"}, "the barrier to uniform reversal with the layers changing roles, in meV per formula unit": "Not compared, as the two cases' bands pass by different structures halfway.", "the barrier to uniform reversal across the cation planes, in meV per formula unit": {"r²SCAN+rVV10": -9.9, "r²SCAN": -5.0, "PBEsol": -12.2, "LDA": -15.2, "HSE06": -2.5, "methods_agree_on_the_sign": "yes"}, "the barrier on the lowest free path found, in meV per formula unit": {"r²SCAN+rVV10": -33.5, "r²SCAN": -30.5, "PBEsol": -30.8, "LDA": -35.1, "methods_agree_on_the_sign": "yes"}, "the polarisation that reverses by the tetragonal structure, in μC/cm²": {"r²SCAN+rVV10": -10.1, "r²SCAN": -11.8, "PBEsol": -9.7, "LDA": -7.7, "methods_agree_on_the_sign": "yes"}, "the polarisation that reverses across the cation planes, in μC/cm²": {"r²SCAN+rVV10": 6.5, "r²SCAN": 8.0, "PBEsol": 6.1, "LDA": 4.1, "methods_agree_on_the_sign": "yes"}}, "r²SCAN+rVV10_structure_at_the_top_with_the_layers_changing_roles": {"cell_A": [[10.776, 0.0, 0.0], [0.0, 10.122, -0.072], [0.0, -0.216, 10.317]], "fractional_positions": {"Hf": "0.0238 0.9992 0.0164; 0.0238 0.9992 0.5164; 0.9789 0.2493 0.2664; 0.9789 0.2493 0.7664; 0.0238 0.4992 0.0164; 0.0238 0.4992 0.5164; 0.9789 0.7493 0.2664; 0.9789 0.7493 0.7664; 0.2262 0.9992 0.2664; 0.2262 0.9992 0.7664; 0.2711 0.2493 0.0164; 0.2711 0.2493 0.5164; 0.2262 0.4992 0.2664; 0.2262 0.4992 0.7664; 0.2711 0.7493 0.0164; 0.2710 0.7493 0.5164; 0.5238 0.9992 0.0164; 0.5238 0.9992 0.5164; 0.4789 0.2493 0.2664; 0.4789 0.2493 0.7664; 0.5238 0.4992 0.0164; 0.5238 0.4992 0.5164; 0.4789 0.7493 0.2664; 0.4789 0.7493 0.7664; 0.7262 0.9992 0.2664; 0.7262 0.9992 0.7664; 0.7711 0.2493 0.0164; 0.7710 0.2493 0.5164; 0.7262 0.4992 0.2664; 0.7262 0.4992 0.7664; 0.7711 0.7493 0.0164; 0.7711 0.7493 0.5164", "O": "0.1680 0.1152 0.1150; 0.0820 0.1152 0.3650; 0.1680 0.1152 0.6150; 0.0820 0.1152 0.8650; 0.0823 0.3830 0.1675; 0.1678 0.3831 0.4175; 0.0823 0.3830 0.6675; 0.1678 0.3831 0.9175; 0.1680 0.6152 0.1150; 0.0820 0.6152 0.3650; 0.1680 0.6152 0.6150; 0.0820 0.6152 0.8650; 0.0823 0.8830 0.1675; 0.1678 0.8831 0.4175; 0.0823 0.8830 0.6675; 0.1678 0.8831 0.9175; 0.4170 0.1342 0.1122; 0.3330 0.1342 0.3622; 0.4170 0.1342 0.6122; 0.3330 0.1342 0.8622; 0.3333 0.3646 0.1704; 0.4168 0.3646 0.4203; 0.3333 0.3646 0.6704; 0.4168 0.3646 0.9203; 0.4170 0.6342 0.1122; 0.3330 0.6342 0.3622; 0.4170 0.6342 0.6122; 0.3330 0.6342 0.8622; 0.3333 0.8646 0.1704; 0.4168 0.8646 0.4204; 0.3333 0.8646 0.6704; 0.4168 0.8646 0.9203; 0.6680 0.1152 0.1150; 0.5820 0.1152 0.3650; 0.6680 0.1152 0.6150; 0.5820 0.1152 0.8650; 0.5823 0.3830 0.1675; 0.6678 0.3831 0.4175; 0.5823 0.3830 0.6675; 0.6678 0.3831 0.9175; 0.6680 0.6152 0.1150; 0.5820 0.6152 0.3650; 0.6680 0.6152 0.6150; 0.5820 0.6152 0.8650; 0.5823 0.8830 0.1675; 0.6678 0.8831 0.4175; 0.5823 0.8830 0.6675; 0.6678 0.8831 0.9175; 0.9170 0.1342 0.1122; 0.8330 0.1342 0.3622; 0.9170 0.1342 0.6122; 0.8330 0.1342 0.8622; 0.8333 0.3646 0.1704; 0.9168 0.3646 0.4204; 0.8333 0.3646 0.6704; 0.9168 0.3646 0.9204; 0.9170 0.6342 0.1122; 0.8330 0.6342 0.3622; 0.9170 0.6342 0.6122; 0.8330 0.6342 0.8622; 0.8333 0.8646 0.1704; 0.9168 0.8646 0.4204; 0.8333 0.8646 0.6704; 0.9168 0.8646 0.9204"}}, "notes_on_the_results": {"doubts": ["In LDA the band with the layers changing roles settled on another way than in r²SCAN+rVV10, so its top (57.1 meV per formula unit) isn't counted as this route's barrier."]}, "run_times": ["tighter r²SCAN+rVV10 relaxations of the phases in our DFT code, 7 runs (96 atoms): 50 to 268 s each on 8 vCPUs (AMD EPYC, Intel Xeon).", "one route's r²SCAN+rVV10 relaxations and elastic bands in our DFT code, with starts and steps from PET-MAD, 4 runs (96 atoms): 524 to 1,582 s each on 8 vCPUs (AMD EPYC, Intel Xeon).", "a search for paths with PET-MAD, and its r²SCAN+rVV10 saddles in our DFT code, 2 runs (96 atoms): 1,409 to 2,401 s each on 16 vCPUs (Intel Xeon).", "r²SCAN+rVV10 single points in our DFT code, with a search for lower electronic states and Bader charges (96 atoms): 2,235 s on 8 vCPUs (AMD EPYC).", "the phases, bands and saddle relaxed again in r²SCAN, in our DFT code, with steps from PET-MAD (96 atoms): 2,454 s on 8 vCPUs (AMD EPYC).", "tighter r²SCAN relaxations of the phases in our DFT code (96 atoms): 389 s on 8 vCPUs (AMD EPYC).", "r²SCAN single points in our DFT code, with a search for lower electronic states (96 atoms): 1,076 s on 8 vCPUs (AMD EPYC).", "the phases, bands and saddle relaxed again in PBEsol, in our DFT code, with steps from PET-MAD (96 atoms): 1,930 s on 8 vCPUs (AMD EPYC).", "tighter PBEsol relaxations of the phases in our DFT code (96 atoms): 281 s on 8 vCPUs (Intel Xeon).", "PBEsol single points in our DFT code, with a search for lower electronic states (96 atoms): 268 s on 8 vCPUs (AMD EPYC).", "the phases, bands and saddle relaxed again in LDA, in our DFT code, with steps from PET-MAD (96 atoms): 3,203 s on 8 vCPUs (AMD EPYC).", "tighter LDA relaxations of the phases in our DFT code (96 atoms): 239 s on 8 vCPUs (Intel Xeon).", "LDA single points in our DFT code, with a search for lower electronic states (96 atoms): 226 s on 8 vCPUs (AMD EPYC).", "HSE06 single points in our DFT code, with a search for lower electronic states (96 atoms): 9,187 s on 16 vCPUs (Intel Xeon).", "r²SCAN+rVV10 single points in our DFT code, with a search for lower electronic states and Berry phases (96 atoms): 6,518 s on 8 vCPUs (Intel Xeon).", "r²SCAN single points in our DFT code, with a search for lower electronic states and Berry phases (96 atoms): 2,667 s on 8 vCPUs (AMD EPYC).", "PBEsol single points in our DFT code, with a search for lower electronic states and Berry phases (96 atoms): 744 s on 8 vCPUs (AMD EPYC).", "LDA single points in our DFT code, with a search for lower electronic states and Berry phases (96 atoms): 821 s on 8 vCPUs (AMD EPYC).", "HSE06 single points in our DFT code, with a search for lower electronic states (96 atoms): 78 s on one H100."]}